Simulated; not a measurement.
{"reaction": "Rh(allyl)(chd) + NH3 → Rh(NH2)(chd) + propene", "what": "Exchange of allyl in (allyl)(1,3-cyclohexadiene)rhodium with NH3, in the gas", "ligands": {"allyl": "allyl", "chd": "1,3-cyclohexadiene", "NH2": "amido"}, "about": "Each species is calculated as one uncharged molecule in vacuum, in its lowest form found, whatever its form in a real solid, liquid or vapour. Molecules are chosen to fill series, and some have never been made.", "series": ["Exchange of X in Rh(chd)X with NH3, in the gas"], "method": {"program": "The DFT code, in Gaussian basis sets, with all electrons and scalar relativity (X2C).", "structures": "Shapes, conformers and spins were searched with the learned potential OrbMol-v2. The lowest few of each spin were then relaxed in PBE0-D3(BJ), which also gave the harmonic vibrations. That used x2c-TZVPPall on C and H, and the energies' basis on other atoms.", "energies": "Single points on those structures, each with a search for lower electronic states, in x2c-TZVPPall (quadruple zeta from K on) with added diffuse functions, and with no counterpoise correction. Open shells are unrestricted, and so is a singlet where that lowers it. Each species has the spin that is lowest in ωB97M-V, which is the main method. ωB97M(2) is a double hybrid. Its second-order term can fail badly for a partly filled d shell, above all in the first row.", "CCSD(T)": "On restricted Hartree–Fock orbitals, in x2c-TZVPPall, plus MP2's change on going to x2c-QZVPPall with added diffuse functions. Hf to Hg instead have cc-pwCVTZ-PP and cc-pwCVQZ-PP, with core potentials. The valence is correlated, with any shells just under it, and the rest is frozen. It isn't extrapolated to a complete basis.", "thermal_terms": "An ideal gas at 1 bar, of rigid rotors with PBE0-D3(BJ)'s unscaled harmonic vibrations. The entropy of modes under about 100 cm⁻¹ is damped by Grimme's formula. Only one conformer counts, so entropies and free energies of floppy molecules are rough. All the methods share these terms, and the spin–orbit shift.", "charges_and_bond_orders": "Intrinsic charges and spin populations come from the DFT code's own form of intrinsic atomic orbitals, and bond orders are Wiberg–Mayer indices in similar orbitals.", "spin_orbit_coupling": "Its shift is that of self-consistent two-component PBE0, in a triple-zeta basis with spin–orbit core potentials on heavy atoms. A light degenerate radical has its first-order lowering instead, and a free F, Cl or Br atom has its hydride's shift plus that lowering (an atom's from the DFT code's built-in PBE atom)."}, "check_against_measurements": "This reaction counts as unchecked, as the check had too few cases like it. On 30 measured exchange enthalpies (nearly all the mean, per ligand, of replacing all of a centre's halides, methyls or hydrides with HF or water), ωB97M-V is off by a mean of 5 kJ/mol (11%), and passes the marks that were set beforehand.", "check_of_the_search": "Of 139 random reactions that were searched again, with 2.5 times the effort and other random starts, 0 of 263 species and 2 of 32 saddles came out over 4 kJ/mol lower. The largest fall in a barrier was 41 kJ/mol (13%). The reaction enthalpies moved by a mean of 0.1 kJ/mol (0.04%). That leaves out 1 whose repeat hadn't ended.", "products_less_reactants": {"enthalpy_at_298_K_kJ_per_mol": {"ωB97M-V": 82.9, "PBE0-D3(BJ)": 78.8, "r²SCAN-D4": 74.9, "ωB97M(2)": 85.7, "CCSD(T)": 76.0}, "agreement": "The 5 values agree on its sign. They span 11 kJ/mol, or 13% of ωB97M-V's.", "its_parts_kJ_per_mol": {"ωB97M-V electronic energy": 83.1, "spin–orbit shift": -0.2, "PBE0-D3(BJ) zero-point energy": 1.7, "heating to 298 K": -1.7}, "PBE0-D3(BJ)_entropy_at_298_K_J_per_mol_K": 40, "ωB97M-V_Gibbs_energy_at_1_bar_kJ_per_mol": {"298 K": 71, "500 K": 62, "700 K": 54}, "D3(BJ)_dispersion's_part_of_PBE0's_value_kJ_per_mol": 8.7}, "barrier": {"path": "One step, in the reactant's spin, in which one molecule of the co-reactant binds to the centre, and passes a hydrogen to the leaving ligand's donor atom. No other mechanism was searched, and one may be faster. Any complex of the two reactants isn't calculated here. Where a Lewis acid meets a base such as NH3 or H2O, the barrier from their complex can be higher by 100 kJ/mol or more.", "search": "It's the lowest found in 24 tries with the learned potential OrbMol-v2, refined in PBE0-D3(BJ). It was followed downhill to both sides in PBE0-D3(BJ) too.", "check_against_measurements": "This kind of step is unchecked, as the check had no such case. A check on 9 measured activation energies (of β-hydride elimination from alkyls of B, Al and Ga, and of the decay of SiH4, Si2H6 and GeH4) missed its marks, as only 5 gave a saddle in PBE0. With ωB97M-V added for such saddles, 9 of the same cases give one, and ωB97M-V is off by a mean of 10 kJ/mol (6.3%), and most on Si2H6, whose saddle lies under its products. Its changes between like molecules are 83% off, and too few are clear for a verdict.", "from_the_separate_reactants_to_the_saddle_without_tunnelling": {"enthalpy_at_298_K_kJ_per_mol": {"ωB97M-V": 86.5, "PBE0-D3(BJ)": 67.6, "r²SCAN-D4": 56.5, "ωB97M(2)": 85.0, "CCSD(T)": 83.4}, "agreement": "The 5 values agree on its sign. They span 30 kJ/mol, or 35% of ωB97M-V's.", "its_parts_kJ_per_mol": {"ωB97M-V electronic energy": 94.8, "spin–orbit shift": -0.2, "PBE0-D3(BJ) zero-point energy": -3.8, "heating to 298 K": -4.4}, "PBE0-D3(BJ)_entropy_at_298_K_J_per_mol_K": -147, "ωB97M-V_Gibbs_energy_at_1_bar_kJ_per_mol": {"298 K": 130, "500 K": 161, "700 K": 190}, "D3(BJ)_dispersion's_part_of_PBE0's_value_kJ_per_mol": -10.9}, "saddle_in_PBE0-D3(BJ)": {"imaginary_wavenumber_cm⁻¹": 1073, "breaking": [{"bond": "N–H", "length_Å": 1.433, "order": 0.35}, {"bond": "Rh–C", "length_Å": 3.485, "order": 0.05}], "forming": [{"bond": "C–H", "length_Å": 1.288, "order": 0.52}, {"bond": "Rh–N", "length_Å": 2.04, "order": 0.54}], "moving_hydrogen's_intrinsic_charge_e": 0.24, "centre's_intrinsic_charge_e": 0.53, "atoms_Å": "Rh 0.000 0.000 0.000; C 0.522 -3.422 -0.400; C -0.586 -2.632 -0.809; C -1.349 -1.819 0.009; H 0.433 -3.884 0.582; H 0.937 -4.089 -1.149; H -0.761 -2.539 -1.880; H -2.276 -1.419 -0.379; H -1.337 -2.009 1.082; C -0.595 1.578 -2.361; C 0.778 2.096 -1.913; C 1.018 1.831 -0.449; C 0.000 2.002 0.504; C -1.320 1.616 0.087; C -1.409 1.072 -1.202; H -1.156 2.362 -2.884; H -0.477 0.764 -3.080; H 1.571 1.626 -2.497; H 0.864 3.174 -2.098; H 2.041 1.949 -0.105; H 0.200 2.275 1.533; H -2.141 1.586 0.793; H -2.342 0.584 -1.468; N 1.656 -1.138 0.356; H 1.312 -2.441 -0.129; H 1.802 -1.258 1.356; H 2.527 -0.758 0.002"}}, "rates": {"method": "Transition-state theory for this one path, with no tunnelling or recrossing, for a free precursor molecule in 100 Pa of the co-reactant. It's capped where the step or its reverse would outrun the collisions of hard spheres 5 Å across. Where the two bind by over about 90 kJ/mol, most of the precursor can be held as their complex, and reacts more slowly than this. It's the forward rate alone, in the high-pressure limit, so a small molecule at a reactor's pressure can be far slower, and a surface far faster. The rates aren't checked against measurements, and an error of 10 kJ/mol changes one 8-fold at 300 °C. The methods share their entropies, whose error can be tenfold too, and isn't in the spread.", "200 °C": {"log10_of_the_rate_per_s": {"ωB97M-V": -7.3, "PBE0-D3(BJ)": -5.2, "r²SCAN-D4": -4.0, "ωB97M(2)": -7.1, "CCSD(T)": -6.9}, "spread_across_methods_in_powers_of_ten": 3.3, "in_ωB97M-V": {"set_by": "the saddle", "ΔH_kJ_per_mol": 87, "log10_of_the_prefactor_of_exp(−ΔH/RT)_per_s": 2.3}}, "300 °C": {"log10_of_the_rate_per_s": {"ωB97M-V": -5.6, "PBE0-D3(BJ)": -3.8, "r²SCAN-D4": -2.8, "ωB97M(2)": -5.4, "CCSD(T)": -5.3}, "spread_across_methods_in_powers_of_ten": 2.7, "in_ωB97M-V": {"set_by": "the saddle", "ΔH_kJ_per_mol": 87, "log10_of_the_prefactor_of_exp(−ΔH/RT)_per_s": 2.4}}, "400 °C": {"log10_of_the_rate_per_s": {"ωB97M-V": -4.3, "PBE0-D3(BJ)": -2.9, "r²SCAN-D4": -2.0, "ωB97M(2)": -4.2, "CCSD(T)": -4.1}, "spread_across_methods_in_powers_of_ten": 2.3, "in_ωB97M-V": {"set_by": "the saddle", "ΔH_kJ_per_mol": 88, "log10_of_the_prefactor_of_exp(−ΔH/RT)_per_s": 2.5}}}, "species": [{"species": "Rh(allyl)(chd)", "name": "(allyl)(1,3-cyclohexadiene)rhodium", "formula": "C9H13Rh", "spin": "singlet", "spins_tried": ["singlet", "triplet"], "starts_relaxed": {"by the learned potential": 54, "by DFT, until clearly higher": 3}, "in_PBE0-D3(BJ)": {"bonds_to_the_centre": [{"ligand": "allyl", "count": 1, "binds": "by 3 of its 3 possible donor atoms", "distances_Å": {"Rh–C": [2.144, 2.144, 2.166]}, "sum_of_those_bonds'_orders": 1.14, "ligand's_intrinsic_charge_e": -0.3}, {"ligand": "chd", "count": 1, "binds": "by 4 of its 4 possible donor atoms", "distances_Å": {"Rh–C": [2.102, 2.102, 2.17, 2.172]}, "sum_of_those_bonds'_orders": 1.63, "ligand's_intrinsic_charge_e": -0.18}], "angles_degrees": {"allyl–Rh–chd": [165]}, "centre's_charge_e": {"intrinsic": 0.49, "Bader": 0.37}, "dipole_moment_D": 0.71, "highest_filled_level_eV": -5.72, "orbital_gap_eV": 4.62, "zero_point_energy_kJ_per_mol": 512.0, "entropy_at_298_K_J_per_mol_K": 409, "strongest_harmonic_infrared_bands_[cm⁻¹,km/mol]": [[499, 24], [3026, 88], [3092, 24], [3171, 23], [3222, 24]], "atoms_Å": "Rh 0.000 0.000 0.000; C 1.197 -1.738 -0.383; C -0.099 -1.981 -0.869; C -1.196 -1.779 -0.015; H 1.430 -1.983 0.652; H 2.038 -1.739 -1.064; H -0.263 -2.049 -1.940; H -2.203 -1.811 -0.412; H -1.100 -2.027 1.041; C -1.092 1.980 -1.851; C 0.428 2.011 -2.079; C 1.199 1.599 -0.852; C 0.758 1.911 0.439; C -0.666 1.884 0.652; C -1.453 1.547 -0.455; H -1.526 2.970 -2.037; H -1.569 1.305 -2.564; H 0.703 1.353 -2.906; H 0.750 3.017 -2.375; H 2.263 1.440 -0.991; H 1.442 2.012 1.273; H -1.078 1.966 1.650; H -2.504 1.349 -0.277"}}, {"species": "NH3", "name": "ammonia", "formula": "H3N", "smiles": "N", "spin": "singlet"}, {"species": "Rh(NH2)(chd)", "name": "amido(1,3-cyclohexadiene)rhodium", "formula": "C6H10NRh", "spin": "singlet", "spins_tried": ["singlet", "triplet"], "starts_relaxed": {"by the learned potential": 54, "by DFT, until clearly higher": 2}, "in_PBE0-D3(BJ)": {"bonds_to_the_centre": [{"ligand": "NH2", "count": 1, "distances_Å": {"Rh–N": 1.904}, "bond_order": 0.82, "relaxed_force_constant_N_per_m": 325, "ligand's_intrinsic_charge_e": -0.39}, {"ligand": "chd", "count": 1, "binds": "by 4 of its 4 possible donor atoms", "distances_Å": {"Rh–C": [2.062, 2.075, 2.093, 2.106]}, "sum_of_those_bonds'_orders": 2.09, "ligand's_intrinsic_charge_e": -0.15}], "angles_degrees": {"N–Rh–chd": [159]}, "centre's_charge_e": {"intrinsic": 0.54, "Bader": 0.53}, "dipole_moment_D": 0.9, "highest_filled_level_eV": -5.89, "orbital_gap_eV": 4.78, "zero_point_energy_kJ_per_mol": 394.9, "entropy_at_298_K_J_per_mol_K": 377, "strongest_harmonic_infrared_bands_[cm⁻¹,km/mol]": [[404, 53], [578, 22], [610, 72], [673, 36], [3032, 71]], "atoms_Å": "Rh 0.000 0.000 0.000; N -1.752 -0.716 0.210; H -2.108 -0.878 1.144; H -2.470 -0.947 -0.461; C 0.528 1.003 -2.657; C 1.202 -0.374 -2.592; C 1.549 -0.736 -1.169; C 2.073 0.242 -0.279; C 1.427 1.496 -0.327; C 0.362 1.582 -1.273; H 1.111 1.701 -3.269; H -0.453 0.925 -3.129; H 0.539 -1.141 -2.996; H 2.112 -0.399 -3.204; H 1.862 -1.763 -1.006; H 2.764 -0.001 0.518; H 1.613 2.254 0.423; H -0.292 2.445 -1.195"}}, {"species": "propene", "name": "propene", "formula": "C3H6", "smiles": "C=CC", "spin": "singlet"}], "run_times": ["search over shapes, conformers and spins, with the learned potential OrbMol-v2, 4 runs (4 to 23 atoms): 11 to 290 s each on 4 vCPUs (AMD EPYC).", "PBE0-D3(BJ) relaxations and vibrations, in the DFT code, 2 runs (18 to 23 atoms): 288 to 526 s each on 8 vCPUs (AMD EPYC).", "single points in four functionals, with PBE0's charges and bond orders, in the DFT code, 2 runs (18 to 23 atoms): 216 to 317 s each on 8 vCPUs (AMD EPYC).", "PBE0-D3(BJ) relaxations and vibrations, in the DFT code, 2 runs (4 to 9 atoms): 7 to 12 s each on 4 vCPUs (AMD EPYC).", "single points in four functionals, with PBE0's charges and bond orders, in the DFT code, 2 runs (4 to 9 atoms): 15 to 27 s each on 4 vCPUs (AMD EPYC).", "PBE0 single points without and with spin–orbit coupling, in the DFT code, 3 runs (18 to 27 atoms): 16 to 29 s each on 8 vCPUs (AMD EPYC).", "CCSD(T) in a triple-zeta basis, and MP2 in a quadruple-zeta one, in the DFT code (23 atoms): 30 s on one H200.", "PBE0 single points without and with spin–orbit coupling, in the DFT code, 2 runs (4 to 9 atoms): 3 to 4 s each on 4 vCPUs (AMD EPYC).", "CCSD(T) in a triple-zeta basis, and MP2 in a quadruple-zeta one, in the DFT code (4 atoms): 3 s on 4 vCPUs (AMD EPYC).", "CCSD(T) in a triple-zeta basis, and MP2 in a quadruple-zeta one, in the DFT code (18 atoms): 437 s on 16 vCPUs (AMD EPYC).", "CCSD(T) in a triple-zeta basis, and MP2 in a quadruple-zeta one, in the DFT code (9 atoms): 7 s on 8 vCPUs (AMD EPYC).", "search for the saddle point, with the learned potential OrbMol-v2 (27 atoms): 811 s on 4 vCPUs (AMD EPYC).", "PBE0-D3(BJ) saddle search and vibrations, in the DFT code (27 atoms): 551 s on 16 vCPUs (AMD EPYC).", "single points in four functionals, with PBE0's charges and bond orders, in the DFT code (27 atoms): 379 s on 16 vCPUs (AMD EPYC).", "CCSD(T) in a triple-zeta basis, and MP2 in a quadruple-zeta one, in the DFT code (27 atoms): 60 s on one H100."]}